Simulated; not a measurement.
{"material": "amorphous Si₆₈Ca₃₂ oxide", "nominal_atomic_percent": {"Ca": 11.94, "O": 62.69, "Si": 25.37}, "how_its_cells_were_made": "The learned potential PET-MAD-S 1.6 cooled 6 melts of about 100 atoms (starting temperature 3700 to 4500 K) at 81 to 98 K/ps, with its pressure corrected to DFT's, to 45% of their starting temperature, and then to 300 K in a few ps. VASP, in r²SCAN+rVV10 without spin, then relaxed each glass's atoms and volume at 0 K. Springs kept the hot anions from pairing. So fast a quench leaves more disorder than a real glass has, and the composition may really crystallise or unmix.", "cell": "Number 6 of 6. One cell's values scatter about the glass's.", "atoms_in_the_cell": {"Ca": 12, "O": 64, "Si": 26}, "structure": {"method": "A learned potential's quench, last relaxed in r²SCAN+rVV10 by our DFT code.", "cubic_cell_side_angstrom": 11.212, "positions_angstrom": {"Ca": [[4.55, 5.17, 10.03], [0.84, 0.9, 0.54], [6.97, 3.55, 3.73], [4.03, 7.01, 2.69], [0.69, 8.65, 2.3], [10.54, 2.45, 4.4], [9.99, 7.23, 8.5], [4.11, 9.13, 5.58], [1.22, 4.96, 0.85], [0.76, 10.41, 6.99], [6.46, 6.67, 5.32], [9.51, 9.4, 11.1]], "O": [[1.29, 7.26, 4.79], [5.84, 8.55, 4.09], [9.76, 2.56, 9.66], [2.43, 4.96, 10.1], [5.75, 3.94, 0.75], [2.07, 6.47, 7.16], [9.73, 7.18, 11.01], [5.69, 8.79, 9.66], [8.84, 9.11, 8.87], [8.26, 9.59, 4.47], [0.68, 9.53, 11.21], [2.67, 9.08, 7.36], [9.96, 6.08, 2.25], [5.18, 2.26, 10.03], [8.75, 5.14, 9.31], [0.27, 4.59, 3.73], [8.16, 2.23, 2.46], [10.49, 11.12, 8.35], [2.98, 9.0, 3.21], [9.47, 0.77, 0.53], [10.04, 4.59, 0.22], [5.09, 6.41, 0.66], [7.05, 3.93, 7.95], [3.96, 0.12, 2.25], [2.83, 0.02, 4.55], [3.97, 7.13, 8.74], [2.64, 4.94, 2.6], [9.66, 0.32, 3.34], [9.63, 9.22, 2.11], [6.0, 4.45, 5.56], [6.53, 10.9, 3.01], [2.31, 4.77, 5.27], [1.36, 10.89, 2.34], [1.44, 7.77, 9.36], [1.92, 2.59, 3.83], [4.32, 10.99, 10.24], [3.3, 1.33, 8.46], [6.52, 1.99, 6.24], [4.59, 3.47, 7.63], [0.73, 1.15, 5.67], [1.93, 3.42, 7.93], [10.84, 9.27, 4.39], [3.26, 2.08, 5.97], [8.12, 11.15, 7.07], [8.21, 0.29, 9.62], [6.34, 6.29, 8.92], [10.01, 6.72, 4.73], [5.73, 8.12, 6.99], [5.7, 0.38, 8.08], [1.58, 7.19, 0.83], [7.72, 5.71, 0.84], [5.57, 9.75, 0.87], [10.87, 2.2, 2.13], [8.19, 6.3, 7.04], [6.05, 10.71, 5.56], [7.63, 2.55, 10.88], [9.01, 4.32, 4.24], [1.2, 2.79, 10.57], [0.02, 4.65, 9.08], [5.89, 1.25, 1.1], [10.98, 8.28, 6.79], [6.1, 5.52, 2.94], [3.3, 8.79, 10.97], [3.86, 6.9, 5.1]], "Si": [[1.46, 3.88, 9.43], [10.04, 5.42, 3.75], [6.19, 5.48, 1.35], [5.48, 11.08, 1.81], [9.91, 4.16, 9.86], [7.59, 5.44, 8.2], [1.89, 4.24, 3.8], [8.98, 10.63, 8.39], [6.68, 9.87, 4.26], [6.11, 2.49, 0.14], [11.04, 7.86, 5.27], [6.02, 3.47, 6.79], [2.53, 7.68, 8.14], [6.62, 0.44, 6.76], [5.51, 7.67, 8.48], [2.13, 1.44, 4.99], [9.55, 9.91, 3.53], [9.3, 5.99, 0.75], [8.78, 1.53, 10.44], [2.45, 6.36, 5.59], [1.71, 8.32, 10.89], [4.67, 0.93, 9.2], [2.75, 10.57, 3.03], [9.46, 1.44, 2.09], [3.22, 2.62, 7.47], [4.71, 9.49, 10.72]]}}, "density": {"method": "The volume that VASP's r²SCAN+rVV10 gave after the learned potential's quench.", "known_error": "It was 4% from the measured density (root mean square) in 45 oxide glasses and dense films.", "g_per_cm3": 2.63}, "thermal_conductivity": {"method": "Calculated by the harmonic theory of Allen and Feldman, in r²SCAN+rVV10 without spin, by our plane-wave PAW DFT code. That relaxed the cell's atoms again at its volume, to 0.003 eV/Å, and found its force constants by perturbation theory, at 500 eV and Γ. They were interpolated to 4×4×4 wavevectors, with the long-ranged forces of the Born charges. A mode's diffusivity sums its couplings to the others by the heat flux, and we gave that sum's delta function a Gaussian's standard deviation of 1.3 meV, which is four spacings of the lower half of the modes. The modes have Bose–Einstein statistics, and the structure is frozen at every temperature. Anharmonicity, the long free paths of sound waves, any electrons' heat and a film's interfaces are left out.", "known_error": "It usually reads low, and it failed its check on films. For about 55 bulk oxide glasses at room temperature, it gave a median 0.8 of the measured value, and 0.65 to 1.1 for eight in ten. About a quarter of those were measured as diffusivities, which we multiplied by our own heat capacities. For 19 oxide and nitride films the median was 0.8 too, but that range was 0.5 to 1.6, and it predicted the changes between one laboratory's films no better than assuming none. In–Zn and In–Ga–Zn oxides read 0.45 to 0.75, and no oxide of Hf or Zr could be checked. Other temperatures are nearly unchecked, and the cold values can be much lower still, as Si₃N₄'s was at 100 K.", "cautions": ["Some of these results are doubtful; see the notes after them."], "at_300_k_w_per_m_k": 0.849, "along_x_y_and_z_at_300_k_w_per_m_k": [0.784, 0.867, 0.896], "by_temperature_w_per_m_k": {"100 K": 0.454, "150 K": 0.612, "200 K": 0.719, "250 K": 0.793, "300 K": 0.849, "400 K": 0.924, "500 K": 0.971, "600 K": 1.0}, "notes_on_the_results": {"cautions": ["In this cell, some interpolated modes away from Γ are imaginary, and are left out."]}}, "dielectric_response": {"method": "Perturbation theory in r²SCAN+rVV10 by our DFT code, on a shifted 2×2×2 mesh, with the ions' part from the harmonic modes at Γ. One soft mode can dominate that part in a cell.", "known_error": "These weren't themselves checked against measurements. In 356 oxide cells both constants were a median 2% above those of a method in VASP, whose static constant erred by about 25% against measured oxides. That one was 1.6 to 1.8 times too high for five of nine films with much La or Zr, and only 0.4 to 0.6 of the four highest measured constants, those of Nb₂O₅, SrTa₂O₆, LaLuO₃ and a bismuth borate.", "electronic_dielectric_constant": 2.5, "static_dielectric_constant": 7.48, "mean_born_charges_e": {"Ca": 2.34, "O": -1.72, "Si": 3.15}}, "run_times": ["r²SCAN+rVV10 relaxation, perturbation theory with a field and Allen–Feldman sums in our DFT code (102 atoms): 462 s on 16 vCPUs (AMD EPYC)."]}